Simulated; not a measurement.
{"formula": "Ba2CrNbS6", "space_group": "C2/m", "property": "band gap and magnetic moments under pressure", "method": {"name": "r²SCAN, from cells of slightly less and more volume with the shape and atoms relaxed, at 0 K", "program": "dft", "known_error": "In our tests of r²SCAN on nine mostly stiff crystals without moments, the gap's dE/d ln V was on average 1.0 eV from the measured one and its dE/dP 7 meV per GPa, though a soft crystal's error per GPa can be many times that, and those tests say nothing of a magnet's slopes."}, "notes": ["The remaining notes are on the crystal's structure and ground state.", "r²SCAN can choose the wrong magnetic order, or give one to a crystal that really has none."], "caution": "Some of these results are doubtful; see the notes after them.", "structure": {"cell": {"a": 11.84, "b": 6.819, "c": 12.382, "beta": 112.58}, "sites": [["Ba", "4i", 0.1276, 0, 0.3667], ["Ba", "4i", 0.2868, 0, 0.8772], ["Cr", "4i", 0.4266, 0, 0.2432], ["Nb", "2a", 0, 0, 0], ["Nb", "2d", 0, 0.5, 0.5], ["S", "4i", 0.222, 0, 0.1001], ["S", "4i", 0.3671, 0, 0.6106], ["S", "8j", 0.0147, 0.2516, 0.8652], ["S", "8j", 0.1226, 0.257, 0.6425]], "relaxed_in": "r²SCAN", "starting_structure": "a calculated one from the Alexandria database"}, "values": {"gap_slope_with_pressure_meV_per_GPa": -25.0, "gap_slope_with_log_volume_eV": 1.44, "least_direct_gap_slope_with_log_volume_eV": 1.44, "log_moment_slope_with_log_volume": 0.38, "hydrostatic_bulk_modulus_GPa": 57.8}, "ground_state": {"method": "r²SCAN", "program": "dft", "energy_above_hull_meV_per_atom": 24, "band_gap_eV": 0.84, "magnetic_order": "antiferromagnetic"}, "notes_on_the_results": {"notes": ["With 2% less and more volume (steps of 0.02 in ln V), and the shape and atoms relaxed, in the same magnetic order, the pressure changes by +1.21 and −1.10 GPa, which is a bulk modulus of 57.8 GPa. Each 1% of volume changes a by 0.38%, b by 0.35% and c by 0.36%, and the angles too.", "The r²SCAN gap changes by −31 meV when squeezed and by +27 meV when stretched, so dE/d ln V is 1.44 eV and dE/dP is −25.0 meV per GPa.", "The gap stays direct, so the least direct gap has nearly the same slope.", "The integral of the spin density's size, which is 0.35 μB per atom, changes by −0.76% when squeezed and by +0.74% when stretched, so d ln m/d ln V is 0.38.", "Its elastic constants didn't settle whether the structure is mechanically stable, and these results are for it with its symmetry kept.", "The remaining notes are on the crystal's structure and ground state.", "The crystal's relaxation began in space group R-3m with 20 atoms in the primitive cell, and didn't keep that symmetry.", "Without a U, the gap in r²SCAN of a compound with moments on an open d shell can be several times too narrow."]}, "run_times": {"this_property": ["r²SCAN relaxation in a fixed cell, 7 runs (40 atoms, 48 k-points, spin-polarised): from 53 s (3 steps) to 1.8 min (4 steps) on 16 vCPUs, summing to 10 min.", "r²SCAN single point with band energies, 3 runs (40 atoms, 48 k-points, bands at 17 k-points, spin-polarised): 42 to 77 s each on 16 vCPUs, summing to 2.7 min.", "Together these used 3.4 vCPU-hours."]}}